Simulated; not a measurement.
{"formula": "Ca8Pt2Au", "space_group": "Cm", "property": "electric field gradients and quadrupole couplings", "method": {"name": "r²SCAN", "program": "dft", "known_error": "These runs use's own PAW data, which differ from the ground state's."}, "notes": ["The gradients are for atoms at rest. Vzz is the tensor's principal value of largest size. A coupling is the size of eQVzz/h, for the isotope's tabulated quadrupole moment Q (Stone, IAEA, INDC(NDS)-0833, 2021). A site's number counts its element's sites in the structure's order.", "Spin–orbit coupling is left out, which can move the gradients at and beside Pt and Au. In our tests it moved some heavy elements' by next to nothing, and Bi's in Bi₂Se₃ by over half.", "We haven't compared a gradient at Pt with measurement, so the known error doesn't cover it."], "caution": "Some of these results are doubtful; see the notes after them.", "structure": {"cell": {"a": 8.868, "b": 12.993, "c": 6.066, "beta": 105.87}, "sites": [["Ca", "2a", 0, 0, 0], ["Ca", "2a", 0.264, 0, 0.6021], ["Ca", "4b", 0.1271, 0.2733, 0.7945], ["Ca", "4b", 0.3317, 0.3664, 0.3817], ["Ca", "4b", 0.4281, 0.1346, 0.1958], ["Pt", "4b", 0.1332, 0.186, 0.3039], ["Au", "2a", 0.6308, 0, 0.9671]], "relaxed_in": "r²SCAN", "starting_structure": "a calculated one from the Alexandria database"}, "values": {"sites": {"Ca1": {"Vzz_1e21_V_per_m2": 2.01, "asymmetry": 0.41, "isotope": "43Ca", "quadrupole_coupling_size_MHz": 1.98, "highest_NQR_line_MHz": 0.417}, "Ca2": {"Vzz_1e21_V_per_m2": 2.87, "asymmetry": 0.02, "isotope": "43Ca", "quadrupole_coupling_size_MHz": 2.83, "highest_NQR_line_MHz": 0.607}, "Ca3": {"Vzz_1e21_V_per_m2": -2.69, "asymmetry": 0.86, "isotope": "43Ca", "quadrupole_coupling_size_MHz": 2.65, "highest_NQR_line_MHz": 0.523}, "Ca4": {"Vzz_1e21_V_per_m2": -1.73, "asymmetry": 0.89, "isotope": "43Ca", "quadrupole_coupling_size_MHz": 1.71, "highest_NQR_line_MHz": 0.334}, "Ca5": {"Vzz_1e21_V_per_m2": 3.33, "asymmetry": 0.36, "isotope": "43Ca", "quadrupole_coupling_size_MHz": 3.29, "highest_NQR_line_MHz": 0.694}, "Pt": {"Vzz_1e21_V_per_m2": -14.4, "asymmetry": 0.2}, "Au": {"Vzz_1e21_V_per_m2": -9.15, "asymmetry": 0.98, "isotope": "197Au", "quadrupole_coupling_size_MHz": 121, "highest_NQR_line_MHz": 69.5}}}, "ground_state": {"method": "r²SCAN", "program": "dft", "energy_above_hull_meV_per_atom": 74, "magnetic_order": "none"}, "notes_on_the_results": {"notes": ["By Löwdin's projections in the DFT code, Au's d orbitals hold 9.70 electrons, and dxy + dx²−y² − (dxz + dyz)/2 − dz² is 0.00, with z along the axis of Vzz. These counts move charge from anions to cations, so they compare only between sites with like neighbours, and to about 0.03 electron. A positive imbalance makes Vzz more positive, but uneven p orbitals, which aren't counted, often outweigh it.", "The gradient at Pt is what is left of large parts that cancel.", "The gradient at Au is less sure than the known error says. Those of linear gold(I) were 11 to 38% too small, and those of square-planar gold(III) up to 1.9 mm/s off, most of all where the measured one is near zero.", "At Ca1, Ca2, Ca3, Ca4, Ca5 and Pt, a coarser mesh of k-points may change the gradient by up to a quarter, or by 0.04 × 10²¹ V/m² where it is small.", "Where the asymmetry is near 1, Vzz's sign and axis say little."]}, "run_times": {"this_property": ["r²SCAN single point with electric field gradients (11 atoms, 640 k-points): 5.0 min on 4 vCPUs (Intel Xeon).", "r²SCAN single point with electric field gradients on a coarser k-mesh as a check (11 atoms, 288 k-points): 2.3 min on 4 vCPUs (Intel Xeon).", "r²SCAN single point (11 atoms, 288 k-points): 33 s on 16 vCPUs (Intel Xeon).", "Together these used 38 vCPU-minutes."]}}